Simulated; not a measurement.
{"formula": "MnRh5Ir2", "space_group": "I4/mmm", "property": "optical response and colour of a metal", "method": {"name": "r²SCAN", "program": "dft", "known_error": "In our tests on 21 metals, its reflectance near 633 nm missed the measured one by 4 percentage points in the median, but by 19 to 28 in copper, TiN and AuAl₂, and in an earlier test by 38 in VN."}, "notes": ["The spectrum is that of independent particles, without local fields or spin–orbit coupling. The free electrons' damping isn't calculated, but taken as 0.1 eV. The transitions between bands are smeared by 0.1 eV, and their lifetimes, which would smooth peaks and dips, are left out.", "A reflectance is a flat surface's at normal incidence, and the colour is that of its mirror reflection in daylight. They and ε are means over polarisations. The film is free-standing and has that mean ε, and the sunlight is AM1.5G. The sphere is far smaller than the wavelength, and a value for a range is a mean over photon energy. The dip is the lowest clear local minimum from 390 to 750 nm, and its place is only rough.", "These are the figures of the magnetic order that is given, and can change much with that order. The plasma energy and colour can be far off if the moments are false.", "The lowest plasmon is taken as the first energy at which ε₁ rises through zero with an ε₂ under 2, or under 5 if that zero is sharp. The strongest peak of energy loss can lie far higher. Over 8 eV ε₁ often grazes zero, so the plasmon can be many eV wide, and another zero could have counted. Its energy hasn't been tested against measurement.", "The remaining notes are on the crystal's structure and ground state.", "r²SCAN can give a metal moments that are too large, or that the real one lacks, and can choose the wrong order."], "structure": {"cell": {"a": 3.804, "c": 15.339}, "sites": [["Mn", "2a", 0, 0, 0], ["Rh", "2b", 0, 0, 0.5], ["Rh", "8g", 0, 0.5, 0.1266], ["Ir", "4e", 0, 0, 0.2508]], "relaxed_in": "r²SCAN", "starting_structure": "a calculated one from the Alexandria database"}, "values": {"unscreened_plasma_energy_of_free_electrons_eV": 5.62, "least_unscreened_plasma_energy_over_polarisations_eV": 4.65, "polarisation_of_plasmon_and_onset": "across c", "lowest_plasmon_eV": 8.93, "interband_onset_eV": null, "reflectance_percent": {"450 nm": 71, "550 nm": 76, "633 nm": 76, "650 nm": 76}, "permittivity_at_633_nm": {"ε1": -24, "ε2": 38}, "dip_in_reflectance": {"wavelength_nm": 450, "reflectance_percent": 71}, "interband_ε2": {"0.5 eV": 228, "0.75 eV": 153, "1 eV": 94, "1.25 eV": 61, "1.5 eV": 50, "2 eV": 37, "3 eV": 20, "5 eV": 5.2}, "plasmonic_quality_−ε1/ε2_at_633_nm": 0.64, "colour_CIELAB": {"L*": 90, "a*": -1, "b*": 3, "C*": 3}, "sunlight_absorbed_by_an_opaque_piece_percent": 22, "daylight_through_a_10_nm_film_percent": 10, "width_of_hyperbolic_range_eV": 0.0, "absorption_of_a_small_sphere_in_water_um2_per_um3": {"400 to 700 nm": 7.5, "700 to 1350 nm": 1.8}, "mean_interband_ε2_from_800_to_2500_nm": 108}, "ground_state": {"method": "r²SCAN", "program": "dft", "energy_above_hull_meV_per_atom": 14, "magnetic_order": "ferromagnetic"}, "notes_on_the_results": {"notes": ["The free electrons' plasma energy is 5.62 eV (6.1 across c and 4.6 along c). The plasmon is given for light polarised across c, where the crystal conducts best. With the transitions between bands, the lowest plasmon lies at 8.93 eV, where that polarisation's ε₁ rises through zero and ε₂, with the free electrons' part, is 2.0.", "For light polarised across c, the ε₂ of the transitions between bands is already over 1 at 0.3 eV, the lowest energy that is looked at, so no onset is given. A clear window, in which it stays under 1 just above the plasmon, is looked for only where the plasmon lies under 5 eV.", "At 633 nm, depending on the polarisation, it reflects 77% across c and 73% along c, a contrast of 4 points.", "The absorption of a small sphere of it in water has no strong, clear peak between 0.5 and 5 eV, but rises to 77 μm² per μm³ by 5 eV. The sphere's plasmon needs ε₁ near −3.5 and a small ε₂."]}, "run_times": {"this_property": ["r²SCAN single point with independent-particle optics (8 atoms, 784 k-points, 392-point k-mesh for the optics, 146 bands, k·p interpolation between the k-points, spin-polarised): 3.3 min on 4 vCPUs (AMD EPYC)."]}}